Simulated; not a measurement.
{"material": "amorphous Si₅₈H₂₂C₂₀ at 1.937 g/cm³", "family": "covalent amorphous films", "design": {"base": "Si", "second": "H", "second_percent": 22, "third": "C", "third_percent": 20, "fourth": null, "fourth_percent": 0, "packing": 84}, "nominal_atomic_percent": {"C": 20.0, "H": 22.0, "Si": 58.0}, "method": "One cell of this glass, which learned potentials quenched from the melt and DFT then relaxed. One cell's values scatter about the glass's. Springs hindered gas molecules from forming while it was hot, and where there is Si they also hinder any O from bonding to C or H. The density is an input. So fast a quench leaves far more dangling bonds than a real film has, and the composition may really crystallise or unmix. VASP then calculated the cells in r²SCAN+rVV10 at one k-point, without spin. A cell counts as relaxed if no force is over 0.15 eV/Å. A learned potential proposes how the ions follow a strain or a field, and directions in which it slides are pinned. That can leave one cell's modulus a fifth too high. The moduli are Voigt's averages, an upper bound. Neighbours are counted within 0.4 Å of the sum of their covalent radii but not across four-membered rings, and their means are over the atoms other than hydrogen. The mean bond length averages each kind of bond's median, and leaves out bonds to hydrogen. The formation energy is from the elements' crystals and molecules, whose runs had their own cutoff and k-meshes, with no correction. The electrons' responses are plain r²SCAN's. The spectrum is of independent electrons on a finer mesh, with the empty bands raised by HSE06's shift. The index is at 633 nm, from ε∞ in a finite field, with that spectrum's dispersion. A defect's absorption can pull a cell's index below √ε∞.", "check_against_measurements": {"summary": "Against measurements on deposited films, at their measured densities, this method's mean error, and its root-mean-square error in a change, were: Young's modulus 15% high and 31% (9 cases, and 4 with no value); index 31% high and 76% (10 cases, and 7 with no value); dielectric constant κ 4% low and 23% (13 cases, and 1 with no value). Over amorphous materials of all sorts, they were 1% high and 2% for 50 bond lengths, and 1% high and 13% for 53 coordination numbers. The index did no better than predicting no change. No formation energy or thermal conductivity was compared.", "properties": {"Young's modulus": {"bar": "missed, with an error in a change of 31%, against a bar of 22% and 143% for predicting no change", "least_change_taken_as_resolved": "37%"}, "dielectric constant κ": {"bar": "missed, with an error in a change of 23%, against a bar of 15% and 40% for predicting no change", "least_change_taken_as_resolved": "27%"}, "mean bond length": {"bar": "missed, with an error in a change of 2.7% among films, against a bar of 2% and 22% for predicting no change", "least_change_taken_as_resolved": "4%"}, "mean coordination number": {"bar": "missed, with an error in a change of 13% (15% among films), against a bar of 10% and 69% for predicting no change", "least_change_taken_as_resolved": "17%"}}, "failed": {"refractive index": "an error in a change of 76%, against a bar of 3.5% and 18% for predicting no change"}}, "atoms_in_the_cell": {"C": 23, "H": 26, "Si": 68}, "density_g_per_cm3": 1.937, "youngs_modulus_gpa": 79.206, "mean_coordination": 3.89, "mean_bond_length_angstrom": 2.123, "formation_energy_ev_per_atom": 0.194, "pressure_gpa": -2.609, "static_dielectric_constant": 10.782, "refractive_index": 3.165, "bulk_modulus_gpa": 42.797, "shear_modulus_gpa": 33.237, "electronic_dielectric_constant": 8.27, "hse06_gap_between_levels_at_gamma_ev": 1.034, "failures": [], "structure_from_the_learned_potential": {"cubic_cell_side_angstrom": 12.378, "positions_angstrom": {"C": [[1.231, 6.061, 10.391], [1.426, 9.847, 5.396], [11.734, 10.464, 7.544], [11.859, 6.477, 3.336], [10.87, 6.011, 11.194], [3.707, 5.87, 0.008], [11.404, 7.88, 5.967], [11.557, 9.474, 3.104], [1.222, 11.767, 3.027], [3.804, 6.718, 6.616], [11.547, 5.412, 8.072], [2.099, 4.574, 8.253], [3.944, 6.893, 9.337], [0.069, 7.716, 0.604], [6.083, 7.534, 11.512], [2.186, 8.967, 2.459], [10.581, 10.202, 0.147], [3.62, 9.846, 7.761], [4.792, 8.225, 1.992], [1.341, 7.878, 7.873], [1.169, 10.459, 12.328], [2.963, 8.358, 11.855], [11.927, 8.83, 10.201]], "H": [[12.086, 1.498, 4.319], [0.223, 4.067, 12.088], [2.522, 0.936, 4.884], [7.54, 12.115, 7.365], [5.75, 10.536, 9.411], [8.834, 1.362, 6.203], [5.333, 4.526, 1.611], [9.891, 7.976, 1.565], [8.368, 9.636, 4.928], [6.157, 8.5, 8.877], [6.121, 1.211, 8.76], [9.217, 9.479, 6.665], [5.562, 8.249, 5.169], [6.585, 6.236, 9.153], [4.468, 4.415, 3.676], [5.013, 1.239, 6.61], [6.58, 6.896, 6.853], [6.818, 2.658, 1.777], [5.757, 5.879, 4.846], [11.51, 0.735, 7.295], [6.325, 10.036, 7.089], [9.469, 5.926, 6.332], [10.533, 3.121, 6.827], [7.277, 7.707, 3.24], [4.913, 4.512, 8.04], [9.519, 7.82, 3.978]], "Si": [[2.563, 6.633, 5.184], [11.328, 4.737, 0.149], [10.529, 11.109, 3.276], [1.028, 9.933, 3.512], [5.362, 2.684, 11.287], [10.996, 7.938, 4.08], [12.282, 7.194, 11.181], [1.505, 4.082, 10.069], [10.739, 12.025, 7.985], [9.219, 6.834, 10.945], [12.075, 5.25, 4.561], [10.098, 8.69, 9.625], [3.052, 10.613, 6.093], [0.147, 6.167, 1.671], [10.458, 5.11, 9.591], [11.983, 10.39, 11.3], [8.213, 4.445, 10.206], [11.784, 2.682, 9.886], [3.027, 2.259, 10.825], [2.009, 0.647, 6.933], [11.702, 3.498, 7.67], [3.244, 7.995, 7.918], [7.639, 11.959, 11.28], [9.879, 3.153, 11.487], [5.752, 1.84, 1.104], [12.216, 0.02, 4.19], [8.52, 11.048, 4.504], [7.091, 5.888, 11.903], [2.945, 0.632, 9.036], [6.609, 8.633, 2.286], [2.527, 10.665, 9.128], [2.537, 1.0, 0.376], [1.559, 3.255, 6.914], [0.818, 11.947, 1.12], [2.552, 5.66, 1.545], [3.211, 7.444, 2.933], [5.08, 4.617, 0.142], [8.775, 12.293, 6.562], [11.216, 0.219, 10.243], [3.766, 5.454, 8.064], [3.649, 1.886, 2.174], [6.351, 11.988, 0.906], [4.085, 11.472, 0.46], [2.894, 6.734, 10.881], [5.739, 7.333, 9.685], [6.62, 10.937, 3.073], [10.536, 9.076, 7.176], [5.489, 6.935, 5.851], [0.922, 8.121, 6.053], [0.538, 9.421, 8.726], [9.56, 0.811, 11.843], [4.517, 7.589, 0.25], [1.577, 8.777, 0.713], [4.489, 10.996, 4.199], [3.822, 9.863, 2.267], [0.43, 11.283, 6.211], [2.842, 10.163, 11.378], [1.789, 4.361, 4.843], [0.898, 6.106, 8.53], [10.751, 11.868, 1.05], [9.003, 9.986, 11.46], [10.942, 6.115, 6.445], [11.09, 8.828, 1.332], [5.318, 10.642, 7.994], [5.042, 0.587, 7.951], [2.874, 0.211, 3.576], [3.199, 3.975, 3.027], [7.562, 8.285, 0.046]]}}, "structure_relaxed_by_dft": {"cubic_cell_side_angstrom": 12.378, "positions_angstrom": {"C": [[1.238, 6.053, 10.39], [1.415, 9.877, 5.415], [11.697, 10.452, 7.543], [11.855, 6.484, 3.345], [10.9, 5.988, 11.196], [3.698, 5.856, 0.017], [11.388, 7.883, 5.974], [11.556, 9.487, 3.102], [1.217, 11.8, 3.043], [3.794, 6.722, 6.606], [11.553, 5.378, 8.091], [2.108, 4.563, 8.245], [3.943, 6.89, 9.334], [0.066, 7.72, 0.603], [6.059, 7.551, 11.526], [2.175, 8.984, 2.468], [10.582, 10.227, 0.139], [3.622, 9.835, 7.768], [4.78, 8.228, 2.017], [1.335, 7.878, 7.883], [1.187, 10.471, 12.335], [2.959, 8.345, 11.872], [11.915, 8.83, 10.199]], "H": [[12.035, 1.518, 4.311], [0.242, 4.007, 12.113], [2.516, 1.016, 4.833], [7.514, 12.059, 7.35], [5.721, 10.503, 9.444], [8.79, 1.364, 6.248], [5.399, 4.557, 1.59], [9.876, 8.005, 1.551], [8.392, 9.63, 4.933], [6.194, 8.496, 8.896], [6.165, 1.213, 8.725], [9.166, 9.451, 6.669], [5.551, 8.277, 5.179], [6.575, 6.221, 9.173], [4.509, 4.449, 3.674], [4.975, 1.25, 6.626], [6.571, 6.953, 6.911], [6.853, 2.653, 1.712], [5.811, 5.899, 4.893], [11.515, 0.706, 7.266], [6.335, 10.018, 7.117], [9.501, 5.866, 6.286], [10.587, 3.121, 6.733], [7.295, 7.655, 3.243], [4.928, 4.513, 8.038], [9.495, 7.857, 3.97]], "Si": [[2.546, 6.634, 5.178], [11.35, 4.714, 0.157], [10.509, 11.133, 3.271], [1.024, 9.965, 3.523], [5.39, 2.702, 11.228], [10.972, 7.951, 4.077], [12.291, 7.196, 11.181], [1.523, 4.075, 10.069], [10.709, 12.018, 7.978], [9.228, 6.781, 10.933], [12.148, 5.276, 4.575], [10.065, 8.688, 9.627], [3.066, 10.643, 6.105], [0.134, 6.171, 1.671], [10.467, 5.041, 9.612], [12.008, 10.377, 11.316], [8.161, 4.462, 10.092], [11.822, 2.662, 9.849], [3.032, 2.284, 10.857], [1.987, 0.573, 6.965], [11.723, 3.476, 7.633], [3.24, 7.991, 7.925], [7.608, 11.946, 11.222], [9.83, 3.186, 11.483], [5.773, 1.837, 1.065], [12.186, 0.036, 4.194], [8.512, 11.048, 4.503], [7.127, 5.944, 11.938], [2.976, 0.623, 9.058], [6.606, 8.612, 2.333], [2.532, 10.659, 9.151], [2.542, 1.01, 0.398], [1.58, 3.217, 6.896], [0.824, 11.962, 1.137], [2.536, 5.662, 1.556], [3.186, 7.449, 2.938], [5.025, 4.564, 0.144], [8.751, 12.285, 6.567], [11.208, 0.232, 10.232], [3.775, 5.454, 8.063], [3.7, 1.888, 2.17], [6.357, 11.965, 0.881], [4.085, 11.465, 0.46], [2.897, 6.731, 10.884], [5.733, 7.336, 9.69], [6.622, 10.945, 3.072], [10.497, 9.065, 7.177], [5.5, 6.964, 5.881], [0.915, 8.147, 6.066], [0.531, 9.426, 8.721], [9.535, 0.801, 11.818], [4.5, 7.581, 0.269], [1.574, 8.775, 0.724], [4.482, 11.0, 4.192], [3.805, 9.884, 2.259], [0.386, 11.303, 6.214], [2.862, 10.15, 11.383], [1.824, 4.332, 4.826], [0.911, 6.097, 8.528], [10.75, 11.907, 1.049], [8.993, 10.009, 11.454], [10.967, 6.085, 6.434], [11.095, 8.846, 1.329], [5.319, 10.629, 8.016], [5.061, 0.577, 7.958], [2.881, 0.237, 3.581], [3.247, 3.981, 3.02], [7.535, 8.331, 0.066]]}}, "run_times": ["melt and quenches on learned NEPs in LAMMPS, and an anneal on PET-MAD-S 1.6, 6 runs (117 to 119 atoms): 4,196 to 8,989 s each on 4 vCPUs (AMD EPYC).", "r²SCAN+rVV10 relaxation in VASP, 6 runs (117 to 119 atoms): 491 to 2,483 s each on 16 vCPUs (AMD EPYC, Intel Xeon).", "r²SCAN response to a field in VASP, 4 runs (117 to 119 atoms): 1,793 to 1,893 s each on 16 vCPUs (AMD EPYC).", "r²SCAN+rVV10 force constants in VASP, 4 runs (117 to 119 atoms): 738 to 928 s each on 16 vCPUs (AMD EPYC, Intel Xeon).", "r²SCAN+rVV10 elastic constants in VASP, 6 runs (117 to 119 atoms): 904 to 1,941 s each on 16 vCPUs (AMD EPYC, Intel Xeon).", "HSE06 levels in VASP, 4 runs (117 to 119 atoms): 106 to 222 s each on 16 vCPUs (AMD EPYC, Intel Xeon).", "r²SCAN optical spectrum in VASP, 4 runs (117 to 119 atoms): 557 to 916 s each on 16 vCPUs (AMD EPYC)."]}